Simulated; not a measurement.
{"formula": "Ti2N", "space_group": "P4_2/mnm", "property": "phonon spectrum", "method": {"name": "harmonic phonons by finite displacements in r²SCAN", "program": "The DFT code for the forces and phonopy 4.13 for the interpolation, with our own scripts for the force constants and sums", "known_error": "In our tests on crystals that r²SCAN makes metals without moments, the entropy at 298 K was typically 2% from the measured one and at worst 13% too low (13 crystals), the highest optical frequency at Γ, without any longitudinal shift, typically 4% and at worst 14% (14), and the zone's boundary wasn't tested."}, "notes": ["The force constants are from frozen waves at 7 distinct wavevectors, on a superlattice that is at least 11 Å across.", "The electrons are smeared by 0.15 eV, which weakens any anomaly that comes from the Fermi surface.", "The sums over the modes are given whether or not the crystal survives to each temperature, and leave out anharmonicity, thermal expansion and the electrons' part.", "The k-points can move a metal's low modes far: in our tests a denser mesh raised one by half in one metal, and made a large imaginary one real in another.", "An instability that the Fermi surface causes between the calculated wavevectors could be missed, as could a weak one to a uniform strain.", "The Debye temperature is that of a Debye spectrum with the same mean frequency, and can lie far from the usual one, which rests on the sound waves.", "The dispersion's lines are in the reciprocal axes of the conventional cell, and run from Γ up to the wave that doubles the primitive cell. A point with * is interpolated, which is least sure for the lowest branches, and can make a real mode imaginary."], "structure": {"cell": {"a": 4.936, "c": 3.022}, "sites": [["Ti", "4f", 0.2968, 0.2968, 0], ["N", "2a", 0, 0, 0]], "relaxed_in": "r²SCAN", "starting_structure": "a measured one from the Crystallography Open Database"}, "values": {"has_imaginary_modes": false, "highest_frequency_cm-1": 642, "optical_frequencies_at_gamma_cm-1": [78, 248, 261, 261, 277, 277, 282, 301, 409, 527, 527, 598, 605, 605, 642], "frequencies_at_zone_boundary_cm-1": {"X": [143, 143, 173, 173, 229, 229, 267, 267, 275, 275, 325, 325, 517, 517, 610, 610, 615, 615], "M": [162, 162, 202, 202, 221, 221, 238, 238, 249, 249, 363, 363, 528, 528, 593, 593, 623, 623], "A": [183, 183, 241, 241, 247, 247, 268, 268, 292, 292, 352, 352, 531, 531, 579, 579, 604, 604], "R": [187, 187, 219, 219, 252, 252, 280, 280, 297, 297, 340, 340, 532, 532, 585, 585, 610, 610], "Z": [206, 206, 214, 214, 261, 261, 262, 262, 288, 288, 364, 364, 546, 546, 578, 578, 602, 602]}, "dispersion_cm-1": {"(ζ, 0, 0)": {"ζ = 0": [0, 0, 0, 78, 248, 261, 261, 277, 277, 282, 301, 409, 527, 527, 598, 605, 605, 642], "ζ = 1/8*": [47, 49, 70, 96, 248, 253, 262, 277, 278, 283, 298, 403, 525, 526, 599, 605, 606, 639], "ζ = 1/4*": [90, 94, 112, 150, 233, 246, 266, 274, 279, 281, 292, 385, 521, 523, 603, 606, 608, 632], "ζ = 3/8*": [124, 136, 137, 200, 206, 241, 269, 271, 272, 278, 300, 357, 517, 519, 608, 608, 610, 623], "ζ = 1/2": [143, 143, 173, 173, 229, 229, 267, 267, 275, 275, 325, 325, 517, 517, 610, 610, 615, 615]}, "(ζ, ζ, 0)": {"ζ = 0": [0, 0, 0, 78, 248, 261, 261, 277, 277, 282, 301, 409, 527, 527, 598, 605, 605, 642], "ζ = 1/8*": [52, 68, 106, 108, 248, 251, 259, 277, 277, 283, 295, 398, 524, 526, 600, 602, 609, 637], "ζ = 1/4*": [103, 129, 154, 179, 229, 246, 254, 259, 271, 277, 302, 379, 521, 524, 596, 608, 611, 628], "ζ = 3/8*": [144, 177, 181, 195, 210, 230, 242, 250, 256, 262, 341, 366, 525, 526, 593, 601, 618, 623], "ζ = 1/2": [162, 162, 202, 202, 221, 221, 238, 238, 249, 249, 363, 363, 528, 528, 593, 593, 623, 623]}, "(0, 0, ζ)": {"ζ = 0": [0, 0, 0, 78, 248, 261, 261, 277, 277, 282, 301, 409, 527, 527, 598, 605, 605, 642], "ζ = 1/8*": [78, 78, 100, 130, 254, 262, 262, 279, 279, 279, 310, 416, 535, 535, 602, 602, 602, 624], "ζ = 1/4*": [136, 148, 148, 234, 257, 259, 259, 278, 280, 280, 324, 416, 545, 545, 591, 596, 596, 611], "ζ = 3/8*": [169, 199, 199, 240, 252, 252, 275, 275, 281, 289, 334, 395, 546, 546, 584, 586, 586, 615], "ζ = 1/2": [206, 206, 214, 214, 261, 261, 262, 262, 288, 288, 364, 364, 546, 546, 578, 578, 602, 602]}}, "density_of_states": {"bin_width_cm-1": 40, "percent_of_modes": [0, 0, 1, 4, 9, 9, 24, 9, 5, 4, 0, 0, 0, 11, 10, 12, 0]}, "mean_frequency_cm-1": 360, "mean_frequency_by_element_cm-1": {"Ti": 269, "N": 543}, "debye_temperature_of_the_mean_frequency_K": 691, "widest_gap_cm-1": 99, "branch_groups": [{"branches": 12, "range_cm-1": [0, 418], "kinetic_energy_percent": {"Ti": 94}}, {"branches": 2, "range_cm-1": [517, 546], "kinetic_energy_percent": {"N": 90, "Ti": 10}}, {"branches": 4, "range_cm-1": [577, 642], "kinetic_energy_percent": {"N": 89, "Ti": 11}}], "zero_point_energy_meV_per_atom": 67.0, "vibrational_free_energy_meV_per_atom": {"50 K": 67, "100 K": 66, "200 K": 59, "298 K": 45, "600 K": -34, "1000 K": -195}, "vibrational_entropy_J_per_K_mol_atoms": {"50 K": 0.4, "100 K": 2.8, "200 K": 10.3, "298 K": 17.2, "600 K": 32.2, "1000 K": 44.4}, "isochoric_heat_capacity_J_per_K_mol_atoms": {"50 K": 1.3, "100 K": 6.7, "200 K": 15.0, "298 K": 19.2, "600 K": 23.2, "1000 K": 24.3}, "isochoric_specific_heat_at_298_K_J_per_g_K": 0.524, "mean_on_site_force_constant_N_per_m": {"Ti": 232, "N": 253}, "rms_displacement_along_one_axis_at_298_K_Å": {"Ti": 0.058, "N": 0.06}, "rms_displacement_along_one_axis_at_0_K_Å": {"Ti": 0.038, "N": 0.049}, "rms_displacement_by_axis_at_298_K_Å": {"Ti": {"c": 0.054, "perpendicular to c": 0.06}, "N": {"c": 0.057, "perpendicular to c": 0.061}}}, "ground_state": {"method": "r²SCAN", "program": "dft", "energy_above_hull_meV_per_atom": 0, "magnetic_order": "none"}, "notes_on_the_results": {"notes": ["The zone's boundary is listed only where a wave doubles the cell. The softest mode there has 97% of its kinetic energy on Ti, and moves the atoms mostly perpendicular to c. Ti moves furthest."]}, "run_times": {"this_property": ["r²SCAN single point (6 atoms, 1,152 k-points): 10 s on 4 vCPUs (Intel Xeon).", "r²SCAN single point, 22 runs: from 10 s (6 atoms, 1,152 k-points) to 1.7 min (24 atoms, 288 k-points) on 16 vCPUs, summing to 12 min.", "phonopy, phonon spectrum and thermal properties from given force constants (6 atoms): 2 s on 4 vCPUs (AMD EPYC).", "phonopy, phonon density of states from given force constants (6 atoms): 2 s on 4 vCPUs (AMD EPYC).", "phonopy, phonon dispersion from given force constants (6 atoms): 1 s on 4 vCPUs (AMD EPYC).", "Together these used 3.2 vCPU-hours."]}}